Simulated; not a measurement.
{"formula": "BaN4", "space_group": "P-1", "property": "orbital make-up of the electronic states", "method": {"name": "r²SCAN, with Löwdin's projections of the states", "program": "our DFT code", "known_error": "In our tests on 61 crystals, our DFT code and VASP agreed within 0.05 eV on a centre and 1 point on a share nine times in ten, but another choice of orbitals often changes a share by 10 to 60% of itself, and typically moves a centre by 0.1 eV, or by 0.3 for an early metal's d and 0.7 for a metal's p."}, "notes": ["Our DFT code projects the states on free atoms' orbitals, made orthogonal by Löwdin's method, and our own script averages over energy, so counts and shares are approximate.", "A shell's centre is the mean energy of the middle 80% of its filled states, over all its element's atoms, and its marks are the means around their 10% and 90% points. Its count includes its share of the bonds, so a formally empty shell has one too.", "What a shell has below the lowest energy that is counted, as in the 2s bands of N, O and F, is left out, so its count can be short.", "Energies are from the Fermi level, and states are counted down to −12 eV, or −17 for Ba 5p. A shell may have gaps between its marks, so its centre is a mean and needn't be a level. Weight in a distant band can pull a mark far out, and the centre too.", "Densities of states are of both spins, and are converged to about 5%, except beside narrow peaks and in dips. Those at the Fermi level are averaged over about 0.1 eV, so beside a steep edge they take in its tail.", "The rest of the states lies in shells that aren't named, such as most elements' outer s, or in no orbital, as between the atoms. Most metals' empty p shells aren't projected on, so their neighbours' counts and shares take in part of that weight.", "The empty d shell of Ba is projected on for the shares, and not for the counts.", "The d shell of Ba is wide enough to take in part of the neighbours' states, so its weight at the Fermi level can be too high.", "These states are calculated without spin–orbit coupling, which would split Ba 5p."], "values": {"filled_shells": {"Ba 5p": {"electrons_per_atom": 6.0, "centre_eV": -14.15, "lower_mark_eV": -14.5, "upper_mark_eV": -11.9}, "N 2p": {"electrons_per_atom": 3.3, "centre_eV": -7.41, "lower_mark_eV": -9.9, "upper_mark_eV": -2.6}}, "states_at_the_fermi_level_per_eV_per_atom": 0.45, "mean_states_per_eV_per_atom_in_ranges_from_the_fermi_level": {"−1.5 to 0 eV": 0.27, "−0.3 to 0 eV": 0.3, "0 to 0.3 eV": 0.53, "0 to 1.5 eV": 0.51}, "shares_at_the_fermi_level_percent": {"N 2p": 82, "Ba 5d": 13, "the rest": 5}, "states_at_the_fermi_level_per_eV_per_atom_of_its_element": {"Ba 5d": 0.29, "N 2p": 0.46}}, "structure": {"cell": {"a": 4.297, "b": 4.983, "c": 8.232, "alpha": 101.27, "beta": 98.29, "gamma": 102.67}, "sites": [["Ba", "2i", 0.0556, 0.137, 0.2859], ["N", "2i", 0.024, 0.4263, 0.9447], ["N", "2i", 0.2967, 0.7283, 0.47], ["N", "2i", 0.4371, 0.0472, 0.0522], ["N", "2i", 0.4866, 0.7397, 0.3809]], "relaxed_in": "r²SCAN", "starting_structure": "a calculated one from the Alexandria database"}, "ground_state": {"method": "r²SCAN", "program": "our DFT code", "energy_above_hull_meV_per_atom": 21, "magnetic_order": "none"}, "notes_on_the_results": {"notes": ["Within 1.5 eV of the Fermi level the density of states, per eV and atom and averaged over about 0.1 eV, is highest (0.63) at +1.30 eV. Unaveraged, it is under 0.002, as in a gap or a very light band, from about −6.03 to −1.48 eV."]}, "run_times": {"this_property": ["Our DFT code, r²SCAN single point with density of states, 2 runs (10 atoms, 360 k-points, 2,016-point k-mesh for the density of states): 46 to 56 s each on 16 vCPUs (AMD EPYC).", "Of these, the runs added for the analysis of the shells (methods run: r²SCAN) used 15 vCPU-minutes.", "Of these, the runs added for the analysis of the Fermi level (methods run: r²SCAN) used 12 vCPU-minutes.", "A calculation may also rest on runs that weren't added for it."]}}